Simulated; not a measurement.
{"formula": "CsRbRu2O8", "space_group": "C2/m", "property": "refractive index and optical absorption", "method": {"name": "r²SCAN by independent particles, moved to HSE06's gap, without excitons, local fields, phonons or spin–orbit coupling", "program": "dft", "known_error": "We have no test on magnets, and in our tests on 54 other crystals with direct gaps over 1.2 eV, it missed the refractive index measured below the gap by 3% on average."}, "notes": ["The onsets share the error of HSE06's gap. In our one test on a magnet of a 4d or 5d metal HSE06's gap was about 2 eV wider than the measured one, and in 44 magnetic insulators of 3d metals it missed by 0.7 eV on average.", "The remaining notes are on the crystal's structure and ground state.", "r²SCAN can choose the wrong magnetic order, or give one to a crystal that really has none."], "caution": "Some of these results are doubtful; see the notes after them.", "values": {"refractive_index_at_long_wavelengths": 2.06, "electronic_permittivity": 4.26, "refractive_index_at_589_nm": 1.68, "refractive_index_at_589_nm_by_polarisation": {"at 19° from c": 1.51, "along b": 1.67, "at 45° from a": 1.83}, "birefringence_at_long_wavelengths": 0.146, "birefringence_at_589_nm": 0.319, "abbe_number": null, "onset_of_direct_absorption_at_1_per_μm_eV": 1.57, "onset_above_band_gap_eV": 0.0, "onset_of_direct_absorption_at_10_per_μm_eV": 1.58, "direct_absorption_at_589_nm_per_μm": 3.8, "efficiency_of_an_ideal_solar_cell_0.5_μm_thick_by_direct_absorption_percent": 22.3}, "structure": {"cell": {"a": 10.639, "b": 6.052, "c": 8.061, "beta": 115.69}, "sites": [["Cs", "2a", 0, 0, 0], ["Rb", "2d", 0, 0.5, 0.5], ["Ru", "4i", 0.2358, 0, 0.7112], ["O", "4i", 0.1476, 0, 0.4733], ["O", "4i", 0.4146, 0, 0.7918], ["O", "8j", 0.1911, 0.2372, 0.7911]], "relaxed_in": "r²SCAN", "starting_structure": "a calculated one from the Alexandria database"}, "ground_state": {"method": "r²SCAN", "program": "dft", "energy_above_hull_meV_per_atom": 16, "magnetic_order": "antiferromagnetic"}, "notes_on_the_results": {"notes": ["Every transition is moved up by 1.39 eV, which makes the least direct gap 1.57 eV, as in HSE06. That is also its band gap.", "The transition across r²SCAN's least direct gap is forbidden or nearly so: its Kane energy 2|p|²/m is under 0.01 eV. No transition at that point up to 3.0 eV higher has a mean Kane energy of 1 eV. But absorption is strong just above that gap, so the transition across the least direct gap doesn't describe the edge.", "Up to 9 eV, the mean ε₂, smoothed by 0.1 eV, has 5 peaks, of which the lowest in energy and the most prominent are 3.9 at 1.7 eV, 4.7 at 5.1 eV, 3.9 at 7.0 eV and 6.5 at 8.5 eV.", "Light of 589 nm lies above the direct gap, so the index there is the real part of a complex one, which we haven't tested and which can change fast with the wavelength. The mean index rises by 0.5621 from 656 to 486 nm, for an Abbe number of 1.2, which doesn't count, since the crystal absorbs at or near those wavelengths.", "Sunlight (AM1.5G) offers 26.5 mA/cm² above the band gap of 1.57 eV, of which a film 500 nm thick on a mirror, with no reflection at its front, absorbs 19.1. With only the radiative loss of a perfect absorber with that gap, a film's efficiency would be 22.3%. That is as uncertain as the absorption near the edge.", "The shift exceeds the gap that it corrects, so the strength of the absorption near the edge is uncertain. Where that absorption is strong, the index is uncertain too, even at long wavelengths. In a magnet one shift for all transitions is crude, and those within an ion's own shell, which colour many such crystals, are missing.", "HSE06 can hold up moments and open a false gap in a compound of a 4d or 5d metal that is really a metal, as many ruthenates and molybdates are.", "The remaining notes are on the crystal's structure and ground state.", "Without a U, the gap in r²SCAN of a compound with moments on an open d shell can be several times too narrow.", "The ground state leaves out spin–orbit coupling, which is strong on Ru, and can change or remove the moments, and with them the order and any gap."]}, "run_times": {"this_property": ["HSE06 single point with band energies (24 atoms, 16 k-points, bands at 5 k-points, spin-polarised): 70 s on 16 vCPUs (Intel Xeon).", "r²SCAN single point with independent-particle optics (24 atoms, 200 k-points, 100-point k-mesh for the optics, 209 bands, k·p interpolation between the k-points, spin-polarised): 3.0 min on 16 vCPUs (Intel Xeon).", "r²SCAN single point with independent-particle optics (24 atoms, 200 k-points, 1 k-point for the optics, 49 empty bands, spin-polarised): 2.0 min on 16 vCPUs (Intel Xeon).", "Together these used 99 vCPU-minutes."]}}